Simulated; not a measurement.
{"formula": "Fe4Te3S", "space_group": "P4mm", "property": "band gap and magnetic moments under pressure", "method": {"name": "r²SCAN+rVV10, from cells of slightly less and more volume with the shape and atoms relaxed, at 0 K", "program": "dft", "known_error": "In our tests of r²SCAN on nine mostly stiff crystals without moments, the gap's dE/d ln V was on average 1.0 eV from the measured one and its dE/dP 7 meV per GPa, though a soft crystal's error per GPa can be many times that, and those tests say nothing of a magnet's slopes."}, "notes": ["Its molecules, chains or layers are only weakly bound to one another, so the modulus, and any slope per GPa, is rough.", "The slopes leave out spin–orbit coupling, which can change them.", "The remaining notes are on the crystal's structure and ground state.", "In square sheets of Fe in tetrahedra, r²SCAN gives moments that are too large, and often a gap. Real crystals with such sheets are mostly metals, with smaller moments or, as in FeSe and LiFeAs, no magnetic order.", "r²SCAN+rVV10 can choose the wrong magnetic order, or give one to a crystal that really has none."], "caution": "The crystal's structure or ground state is in some doubt; see the notes after the results.", "values": {"gap_slope_with_pressure_meV_per_GPa": -71.5, "gap_slope_with_log_volume_eV": 1.68, "least_direct_gap_slope_with_log_volume_eV": 1.67, "log_moment_slope_with_log_volume": 0.22, "hydrostatic_bulk_modulus_GPa": 23.5}, "structure": {"cell": {"a": 3.966, "c": 11.863}, "sites": [["Fe", "2c", 0.5, 0, 0], ["Fe", "2c", 0.5, 0, 0.471], ["Te", "1a", 0, 0, 0.1421], ["Te", "1a", 0, 0, 0.6139], ["Te", "1b", 0.5, 0.5, 0.8574], ["S", "1b", 0.5, 0.5, 0.3726]], "relaxed_in": "r²SCAN+rVV10", "starting_structure": "a calculated one from the Alexandria database"}, "ground_state": {"method": "r²SCAN+rVV10", "program": "dft", "energy_above_hull_meV_per_atom": 3, "band_gap_eV": 0.37, "band_gap_with_spin_orbit_eV": 0.36, "magnetic_order": "antiferromagnetic"}, "notes_on_the_results": {"notes": ["With 1% less and more volume (steps of 0.01 in ln V), and the shape and atoms relaxed, in the same magnetic order, the pressure changes by +0.24 and −0.23 GPa, which is a bulk modulus of 23.5 GPa. Each 1% of volume changes a by 0.18% and c by 0.64%.", "The r²SCAN+rVV10 gap changes by −17 meV when squeezed and by +17 meV when stretched, so dE/d ln V is 1.68 eV and dE/dP is −71.5 meV per GPa.", "The gap stays direct, so the least direct gap has nearly the same slope.", "The integral of the spin density's size, which is 1.65 μB per atom, changes by −0.23% when squeezed and by +0.22% when stretched, so d ln m/d ln V is 0.22.", "The remaining notes are on the crystal's structure and ground state.", "Learned potentials relaxed some other structures of this formula and put them higher, and DFT didn't calculate them, so one may still be lower.", "In its magnetic order, a distortion strains the crystal by up to 3.0%, which is averaged out in the structure that is given."]}, "run_times": {"this_property": ["r²SCAN+rVV10 relaxation in a fixed cell, 6 runs (16 atoms, 100 k-points, spin-polarised): from 20 s (1 step) to 57 s (4 steps) on 16 vCPUs (Intel Xeon), summing to 4.0 min.", "r²SCAN+rVV10 single point with band energies, 3 runs (16 atoms, 100 k-points, bands at 32 k-points, spin-polarised): 16 to 68 s each on 16 vCPUs, summing to 2.4 min.", "Together these used 1.7 vCPU-hours."]}}